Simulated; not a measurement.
{"formula": "Ca5Zn4Sn", "space_group": "P4/mmm", "property": "optical response and colour of a metal", "method": {"name": "r²SCAN", "program": "dft", "known_error": "In our tests on 21 metals, its reflectance near 633 nm missed the measured one by 4 percentage points in the median, but by 19 to 28 in copper, TiN and AuAl₂, and in an earlier test by 38 in VN."}, "notes": ["The spectrum is that of independent particles, without local fields or spin–orbit coupling. The free electrons' damping isn't calculated, but taken as 0.1 eV. The transitions between bands are smeared by 0.1 eV, and their lifetimes, which would smooth peaks and dips, are left out.", "A reflectance is a flat surface's at normal incidence, and the colour is that of its mirror reflection in daylight. They and ε are means over polarisations. The film is free-standing and has that mean ε, and the sunlight is AM1.5G. The sphere is far smaller than the wavelength, and a value for a range is a mean over photon energy.", "The lowest plasmon is taken as the first energy at which ε₁ rises through zero with an ε₂ under 2, or under 5 if that zero is sharp. The strongest peak of energy loss can lie far higher. Over 8 eV ε₁ often grazes zero, so the plasmon can be many eV wide, and another zero could have counted. Its energy hasn't been tested against measurement."], "structure": {"cell": {"a": 3.667, "c": 18.682}, "sites": [["Ca", "1a", 0, 0, 0], ["Ca", "2g", 0, 0, 0.1951], ["Ca", "2g", 0, 0, 0.3893], ["Zn", "2h", 0.5, 0.5, 0.0969], ["Zn", "2h", 0.5, 0.5, 0.2894], ["Sn", "1d", 0.5, 0.5, 0.5]], "relaxed_in": "r²SCAN", "starting_structure": "a calculated one from the Alexandria database"}, "values": {"unscreened_plasma_energy_of_free_electrons_eV": 5.49, "least_unscreened_plasma_energy_over_polarisations_eV": 4.46, "polarisation_of_plasmon_and_onset": "across c", "lowest_plasmon_eV": 11.72, "interband_onset_eV": null, "reflectance_percent": {"450 nm": 53, "550 nm": 56, "633 nm": 58, "650 nm": 59}, "permittivity_at_633_nm": {"ε1": -5.3, "ε2": 10}, "interband_ε2": {"0.5 eV": 71, "0.75 eV": 23, "1 eV": 13, "1.25 eV": 9.6, "1.5 eV": 8.1, "2 eV": 10, "3 eV": 6.3, "5 eV": 3.9}, "plasmonic_quality_−ε1/ε2_at_633_nm": 0.51, "colour_CIELAB": {"L*": 80, "a*": -1, "b*": 2, "C*": 3}, "sunlight_absorbed_by_an_opaque_piece_percent": 31, "daylight_through_a_10_nm_film_percent": 38, "width_of_hyperbolic_range_eV": 0.0, "absorption_of_a_small_sphere_in_water_um2_per_um3": {"400 to 700 nm": 31, "700 to 1350 nm": 6.5}, "mean_interband_ε2_from_800_to_2500_nm": 19}, "ground_state": {"method": "r²SCAN", "program": "dft", "energy_above_hull_meV_per_atom": 100, "magnetic_order": "none"}, "notes_on_the_results": {"notes": ["The free electrons' plasma energy is 5.49 eV (5.9 across c and 4.5 along c). The plasmon is given for light polarised across c, where the crystal conducts best. With the transitions between bands, the lowest plasmon lies at 11.72 eV, where that polarisation's ε₁ rises through zero and ε₂, with the free electrons' part, is 0.24.", "Up to 8 eV, the mean ε₂ of the transitions between bands has local peaks of 10 at 2.2 eV and 2.6 at 7.6 eV. For light polarised across c, the ε₂ of the transitions between bands is already over 1 at 0.3 eV, the lowest energy that is looked at, so no onset is given. A clear window, in which it stays under 1 just above the plasmon, is looked for only where the plasmon lies under 5 eV.", "At 633 nm, depending on the polarisation, it reflects 61% across c and 52% along c, a contrast of 9 points.", "The absorption of a small sphere of it in water has no strong, clear peak between 0.5 and 5 eV, but rises to 131 μm² per μm³ by 5 eV. The sphere's plasmon needs ε₁ near −3.5 and a small ε₂."]}, "run_times": {"this_property": ["r²SCAN single point with independent-particle optics (10 atoms, 288 k-points, 156 bands, k·p interpolation between the k-points): 1.9 min on 4 vCPUs (Intel Xeon)."]}}